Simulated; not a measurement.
{"formula": "Ba4Ti3O10", "space_group": "Fmm2", "property": "relaxed structure and formation energy", "method": {"name": "r²SCAN", "program": "dft", "known_error": "On oxides and halides in our tests, it missed measured formation enthalpies by 0.07 eV per atom and volumes by 1% on average. Its competing phases and elements may have used any of our builds. Put on one zero, their energies agreed within 0.13 meV per atom in nine of ten, but about one magnetic run in fifty ended in another state."}, "notes": ["A learned potential took the relaxation's first steps, and DFT finished it. No distortion of lower symmetry was looked for, except any that an order of spins or orbitals brings, so the crystal may be unstable against one.", "The hull is built from a list of measured and predicted phases of these elements, in the same method. Most of those were relaxed by a learned potential and then loosely by DFT, which in a few left the potential's cell as it was.", "In our tests the cohesive energies of 22 transition metals missed by 0.4 eV per atom on average, and a compound carries its elements' errors in proportion.", "A label such as Ba1 counts that element's sites, in the structure's order.", "The formation energy is relative to bcc Ba, ω-Ti (lower in r²SCAN than its usual form) and O₂ molecules.", "The relaxed crystal is itself among the listed phases, one from the Materials Project.", "The gap in r²SCAN is typically 20 to 30% too narrow, by our tests."], "values": {"formation_energy_eV_per_atom": -3.355, "energy_above_hull_meV_per_atom": 3, "cohesive_energy_eV_per_atom": 6.33, "band_gap_eV": 2.73, "gap_is_direct": false, "least_direct_gap_eV": 2.98, "density_g_per_cm3": 5.95, "volume_Å3_per_atom": 13.99, "magnetic_order": "none", "dimensions_of_bonding": 3, "is_polar": true, "nearest_neighbours_Å": {"Ti–O": 1.86, "Ba–O": 2.73}, "neighbours": {"Ba1": "12 O at 2.77 to 2.95 Å [BaO₁₂ cuboctahedron]", "Ba2": "9 O at 2.73 to 2.94 Å", "Ti1 and Ti2": "6 O at 1.86 to 2.18 Å [TiO₆ octahedron, uneven bonds, angles 84 to 97°]", "O1": "2 Ti at 1.99 and 2.03 Å (170° apart) and 4 Ba (1 at 2.77, 2 at 2.85 and 1 at 2.95 Å)", "O2": "1 Ti at 1.94 Å and 5 Ba at 2.77 to 2.94 Å", "O3 and O4": "2 Ti (1 at 1.86 to 1.88 and 1 at 2.16 to 2.18 Å) (174 to 175° apart) and 4 Ba at 2.73 to 2.89 Å"}, "shortest_distances_of_other_pairs_Å": {"Ba–Ti": 3.35, "Ba–Ba": 3.91}, "lowest_mixture_of_other_formulas": [{"formula": "BaTiO3", "space_group": "R3m", "share_of_atoms": 0.588, "formation_energy_eV_per_atom": -3.408, "structure_is_from": "the Materials Project"}, {"formula": "Ba2TiO4", "space_group": "P2_1/c", "share_of_atoms": 0.412, "formation_energy_eV_per_atom": -3.286, "structure_is_from": "the Materials Project"}], "energy_above_that_mixture_meV_per_atom": 3}, "structure": {"cell": {"a": 5.701, "b": 29.168, "c": 5.722}, "sites": [["Ba", "8c", 0, 0.0677, 0], ["Ba", "8c", 0, 0.2016, 0.0016], ["Ti", "4a", 0, 0, 0.4855], ["Ti", "8c", 0, 0.1374, 0.4879], ["O", "8c", 0, 0.068, 0.5158], ["O", "8c", 0, 0.2036, 0.5152], ["O", "8d", 0.244, 0, 0.2691], ["O", "16e", 0.2446, 0.1369, 0.2669]], "relaxed_in": "r²SCAN", "before_relaxation": {"source": "a calculated one from the Materials Project", "space_group": "Fmm2", "cell": {"a": 5.78, "b": 29.377, "c": 5.806}, "sites": [["Ba", "8c", 0, 0.0676, 0], ["Ba", "8c", 0, 0.2013, 0.0024], ["Ti", "4a", 0, 0, 0.4836], ["Ti", "8c", 0, 0.1373, 0.4851], ["O", "8c", 0, 0.0681, 0.5163], ["O", "8c", 0, 0.2036, 0.5175], ["O", "8d", 0.2417, 0, 0.2714], ["O", "16e", 0.2416, 0.137, 0.268]]}}, "notes_on_the_results": {"notes": ["Through its 12 O, Ba1 shares faces with 6 Ba and 8 Ti, and corners with 12 Ba. Through its 9 O, Ba2 shares faces with 5 Ba and 4 Ti, edges with 4 Ba, and corners with 8 Ba and 1 Ti. Through its 6 O, Ti1 shares faces with 8 Ba, and corners with 6 Ti (Ti–O–Ti 170 to 174°). Through its 6 O, Ti2 shares faces with 8 Ba, and corners with 1 Ba and 5 Ti (Ti–O–Ti 170 to 175°).", "Another structure of this formula, one from the Materials Project in space group Cmce, lies 3 meV per atom above the crystal, which counts as a tie, and has nearly the same volume.", "No moments survive from a start with parallel spins.", "The band gap is indirect, from the zone-boundary point k = (1, 0, 0) to the zone-boundary point k = (0, 1, 0). The least direct gap lies at a point near k = (0.07, 1, 0). Here k is in the reciprocal axes of the conventional cell."]}, "run_times": {"relaxation_and_ground_state": ["r²SCAN single point, 2 runs (17 atoms): 21 s (40 k-points, spin-polarised) and 26 s (160 k-points) on 4 vCPUs (AMD EPYC).", "r²SCAN relaxation (17 atoms, 40 k-points, 6 steps): 26 s on 4 vCPUs (AMD EPYC).", "r²SCAN single point with band energies, 2 runs (17 atoms, 40 k-points): 19 s (bands at 20 k-points) and 26 s (bands at 49 k-points) on 4 vCPUs (AMD EPYC).", "Together these used 7.9 vCPU-minutes."]}}